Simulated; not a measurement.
{"formula": "Ga2AtBr", "space_group": "C2/m", "property": "electric field gradients and quadrupole couplings", "method": {"name": "r²SCAN+rVV10", "program": "dft", "known_error": "In our tests on 74 crystals, 83 quadrupole couplings of various elements lay typically 10% from the measured ones, and within 25% four times in five, though small ones can be far off."}, "notes": ["The gradients are for atoms at rest. Vzz is the tensor's principal value of largest size. A coupling is the size of eQVzz/h, for the isotope's tabulated quadrupole moment Q (Stone, IAEA, INDC(NDS)-0833, 2021). A site's number counts its element's sites in the structure's order.", "Spin–orbit coupling is left out, which can move the gradients at and beside At. In our tests it moved some heavy elements' by next to nothing, and Bi's in Bi₂Se₃ by over half.", "We haven't compared a gradient at At with measurement, so the known error doesn't cover it.", "The remaining notes are on the crystal's structure and ground state.", "Nearly all the compounds of At from which the hull is built are copies of like elements' compounds, so a missing competing phase is likelier than usual.", "Spin–orbit coupling, left out unless a result names it, is strong in At. In our r²SCAN tests it raised four astatides' formation energies by 0.2 eV per At atom, lowered KAtF₄'s by as much, and narrowed the astatides' gaps by up to 0.9 eV.", "The ground state's two gaps alone don't show whether spin–orbit coupling has inverted the bands.", "With spin–orbit coupling a gap in r²SCAN+rVV10 is usually too narrow, unless the bands are inverted, so it needn't be nearer the real one than the gap without."], "caution": "The crystal's structure or ground state is in some doubt; see the notes after the results.", "structure": {"cell": {"a": 8.748, "b": 4.594, "c": 14.344, "beta": 103.89}, "sites": [["Ga", "4i", 0.2015, 0, 0], ["Ga", "4i", 0.2949, 0, 0.4997], ["At", "4i", 0.4375, 0, 0.3407], ["Br", "4i", 0.0523, 0, 0.1329]], "relaxed_in": "r²SCAN+rVV10", "starting_structure": "a guess, made by putting other elements into another crystal's structure, with its cell estimated from like compounds, by learned potentials and a fit to DFT's volumes"}, "values": {"sites": {"Ga1": {"Vzz_1e21_V_per_m2": -20.5, "asymmetry": 0.33, "isotope": "69Ga", "quadrupole_coupling_size_MHz": 84.9, "highest_NQR_line_MHz": 43.2}, "Ga2": {"Vzz_1e21_V_per_m2": -19.8, "asymmetry": 0.1, "isotope": "69Ga", "quadrupole_coupling_size_MHz": 82.0, "highest_NQR_line_MHz": 41.1}, "At": {"Vzz_1e21_V_per_m2": -94.3, "asymmetry": 0.52}, "Br": {"Vzz_1e21_V_per_m2": -26.5, "asymmetry": 0.08, "Vzz_axis": "along b", "isotope": "79Br", "quadrupole_coupling_size_MHz": 198, "highest_NQR_line_MHz": 98.9}}}, "ground_state": {"method": "r²SCAN+rVV10", "program": "dft", "energy_above_hull_meV_per_atom": 18, "magnetic_order": "none"}, "notes_on_the_results": {"notes": ["By Löwdin's projections, Br's p orbital along the axis of Vzz holds 1.92 electrons, and the two across it 1.67 each on average. These counts move charge from anions to cations, so they compare only between sites with like neighbours, and to about 0.03 electron. In our tests such counts followed large changes of a gradient, but not always those of about 10%.", "The remaining notes are on the crystal's structure and ground state.", "The crystal's relaxation began in space group P-1 with 8 atoms in the primitive cell, and ended within 0.03 Å of the higher symmetry of space group C2/m.", "In r²SCAN+rVV10, a gap as narrow as this crystal's is often half the real one, or less."]}, "run_times": {"this_property": ["r²SCAN+rVV10 single point with electric field gradients (8 atoms, 160 k-points): 17 s on 16 vCPUs (Intel Xeon).", "r²SCAN+rVV10 single point (8 atoms, 160 k-points): 25 s on 16 vCPUs (Intel Xeon).", "Together these used 11 vCPU-minutes."]}}